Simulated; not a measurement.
{"series": "Loss of NHMe from MCp2(NHMe) as a radical, in the gas", "what_changes": "the central atom, M", "about": "These values are gathered from the members' own records, and the series may have further members that aren't given here. A pair of members is compared in the methods that have both. The methods disagree on it if two put it in opposite orders, each by more than any stated margin, and it's otherwise too close to tell if one is within that margin. Signs are counted likewise. A percentage is null where the mean size is within the margin. Agreement between methods doesn't show that they're right.", "quantities": [{"quantity": "the reaction's enthalpy at 298 K, in kJ/mol", "methods_and_checks": ["Single points, in Gaussian bases, on PBE0-D3(BJ) structures, with shared vibrational and spin–orbit terms. CCSD(T) is in a triple-zeta basis, with MP2's correction to quadruple zeta. A member may never have been made. The check that follows covers only the members that are marked as within it. On 30 measured transition metals' bond enthalpies (nearly all to F, Cl or methyl, and none of them to Zr or Hf), ωB97M-V is off by a mean of 18 kJ/mol (4.8%), and passes the marks that were set beforehand."], "members": [{"member": "ScCp2(NHMe)", "ωB97M-V": 351.6, "PBE0-D3(BJ)": 341.4, "r²SCAN-D4": 345.1, "ωB97M(2)": 371.3, "CCSD(T)": 374.8}, {"member": "YCp2(NHMe)", "note": "The DFT code warned of YCp2 in CCSD(T) (large singles), so that method's value is less sure.", "ωB97M-V": 391.6, "PBE0-D3(BJ)": 371.3, "r²SCAN-D4": 367.7, "ωB97M(2)": 385.0, "CCSD(T)": 391.8}, {"member": "LaCp2(NHMe)", "note": "CCSD(T) is unsure for LaCp2, whose T1 diagnostic is 0.070.", "ωB97M-V": 369.0, "PBE0-D3(BJ)": 344.9, "r²SCAN-D4": 338.2, "ωB97M(2)": 362.6, "CCSD(T)": 369.5}], "agreement": {"margin": 4.0, "all methods": {"on_each_member's_sign": {"agree": 3, "disagree": 0}, "on_each_pair's_order": {"agree": 2, "disagree": 1}}, "PBE0-D3(BJ) against ωB97M-V": {"on_each_member's_sign": {"agree": 3, "disagree": 0}, "on_each_pair's_order": {"agree": 2, "disagree": 0, "too_close_to_tell": 1}, "mean_difference": -18.2, "mean_absolute_difference_as_percent_of_the_mean_size": 4.9, "mean_absolute_difference_in_changes_between_members_as_percent_of_their_mean_size": 34.7}, "r²SCAN-D4 against ωB97M-V": {"on_each_member's_sign": {"agree": 3, "disagree": 0}, "on_each_pair's_order": {"agree": 2, "disagree": 1}, "mean_difference": -20.4, "mean_absolute_difference_as_percent_of_the_mean_size": 5.5, "mean_absolute_difference_in_changes_between_members_as_percent_of_their_mean_size": 60.8}, "ωB97M(2) against ωB97M-V": {"on_each_member's_sign": {"agree": 3, "disagree": 0}, "on_each_pair's_order": {"agree": 2, "disagree": 1}, "mean_difference": 2.23, "mean_absolute_difference_as_percent_of_the_mean_size": 2.9, "mean_absolute_difference_in_changes_between_members_as_percent_of_their_mean_size": 65.8}, "CCSD(T) against ωB97M-V": {"on_each_member's_sign": {"agree": 3, "disagree": 0}, "on_each_pair's_order": {"agree": 2, "disagree": 1}, "mean_difference": 7.97, "mean_absolute_difference_as_percent_of_the_mean_size": 2.1, "mean_absolute_difference_in_changes_between_members_as_percent_of_their_mean_size": 57.5}}}, {"quantity": "the length of the bond that breaks, in Å", "methods_and_checks": ["Relaxed in PBE0-D3(BJ), in the DFT code. On 33 measured gas-phase bond lengths, PBE0-D3(BJ) is off by a mean of 0.009 Å (0.5%), and passes the marks that were set beforehand."], "members": [{"member": "ScCp2(NHMe)", "PBE0-D3(BJ)": 2.005}, {"member": "YCp2(NHMe)", "PBE0-D3(BJ)": 2.149}, {"member": "LaCp2(NHMe)", "PBE0-D3(BJ)": 2.26}]}]}